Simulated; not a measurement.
{"material": "amorphous Sn₂₈Zn₂₇In₂₃Mg₂₂ oxide", "family": "amorphous oxide semiconductors", "design": {"base": "Zn", "second": "Sn", "second_percent": 28, "third": "In", "third_percent": 23, "fourth": "Mg", "fourth_percent": 22}, "nominal_atomic_percent": {"In": 9.6, "Mg": 9.19, "O": 58.25, "Sn": 11.69, "Zn": 11.27}, "method": "The learned potential PET-MAD-S 1.6 cooled 6 melts of about 103 atoms (starting temperature 3400 to 3800 K) at 75 to 250 K/ps, with its pressure corrected to DFT's, to 45% of their starting temperature, and then to 300 K in a few ps. r²SCAN+rVV10 then relaxed each glass's atoms and volume at 0 K. Springs kept the hot anions from pairing. So fast a quench leaves more disorder than a real glass has, and the composition may really crystallise or unmix. VASP then calculated the cells in r²SCAN+rVV10 at one k-point, without spin. A cell counts as relaxed if no force is over 0.15 eV/Å. A learned potential proposes how the ions follow a strain or a field, and directions in which it slides are pinned. That can leave one cell's modulus a fifth too high. The moduli are Voigt's averages, an upper bound. Neighbours are counted within 1.32 times the cation's usual distance to its three nearest anions, and their means are over the cations. The mean bond length averages each kind of bond's median. The formation energy is from the elements' crystals and molecules, whose runs had their own cutoff and k-meshes, with no correction. The electrons' responses are plain r²SCAN's. ε∞ is from our DFT code, by perturbation theory on a 3×3×3 mesh, with the cells as VASP had relaxed them. The ions' part of κ is VASP's, with Born charges from a finite field at one k-point. The spectrum is VASP's, of independent electrons on a 3×3×3 mesh, with the empty bands raised by HSE06's shift. Tauc's line is fitted where α is 30,000 to 200,000 per cm, and no gap is given where it ends well below the cells' lowest transitions. The index is at 633 nm, from our DFT code's ε∞, with that spectrum's dispersion.", "check_against_measurements": {"summary": "Against measurements on dense films and bulk glasses of oxides and oxynitrides, this method's mean error, and its root-mean-square error in a change, were: density 1% low and 5% (45 cases); Young's modulus 18% low and 21% (29 cases); index 1% high and 3% (34 cases); dielectric constant κ 3% low and 37% (76 cases); Tauc gap 13% low and 23% (31 cases, and 1 with no value). Over amorphous materials of all sorts, they were 1% high and 2% for 50 bond lengths, and 1% high and 13% for 53 coordination numbers. No formation energy or thermal conductivity was compared. Those cases had ε∞ from VASP's finite field at one k-point, so the index and κ with our DFT code's ε∞ haven't been compared with measurements.", "properties": {"density": {"bar": "met", "least_change_taken_as_resolved": "12%"}, "Young's modulus": {"bar": "missed, with an error in a change of 21% (23% among films), against a bar of 11% and 64% for predicting no change", "least_change_taken_as_resolved": "26%"}, "refractive index": {"bar": "missed, with an error in a change of 4.1% among films, against a bar of 3.5% and 19% for predicting no change", "least_change_taken_as_resolved": "7%"}, "dielectric constant κ": {"bar": "missed, with an error in a change of 37% (45% among films), against a bar of 15% and 90% for predicting no change", "least_change_taken_as_resolved": "57%"}, "mean bond length": {"bar": "missed, with an error in a change of 2.7% among films, against a bar of 2% and 22% for predicting no change", "least_change_taken_as_resolved": "4%"}, "mean coordination number": {"bar": "missed, with an error in a change of 13% (15% among films), against a bar of 10% and 69% for predicting no change", "least_change_taken_as_resolved": "17%"}}}, "density_g_per_cm3": {"mean": 5.981, "standard_error": 0.033, "cells": 6}, "youngs_modulus_gpa": {"mean": 117.331, "standard_error": 0.963, "cells": 6}, "refractive_index": {"mean": 2.088, "standard_error": 0.003, "cells": 4}, "static_dielectric_constant": {"mean": 14.724, "standard_error": 0.671, "cells": 4}, "mean_coordination": {"mean": 5.249, "standard_error": 0.031, "cells": 6}, "mean_bond_length_angstrom": {"mean": 2.073, "standard_error": 0.002, "cells": 6}, "formation_energy_ev_per_atom": {"mean": -1.931, "standard_error": 0.009, "cells": 6}, "reuss_lower_bound_on_youngs_modulus_gpa": 108.237, "neighbours": {"In": {"O": {"number": 5.567, "median_distance_angstrom": 2.161}}, "Mg": {"O": {"number": 5.125, "median_distance_angstrom": 2.044}}, "O": {"In": {"number": 0.93, "median_distance_angstrom": 2.161}, "Mg": {"number": 0.799, "median_distance_angstrom": 2.044}, "Sn": {"number": 1.164, "median_distance_angstrom": 2.067}, "Zn": {"number": 0.864, "median_distance_angstrom": 2.015}}, "Sn": {"O": {"number": 5.806, "median_distance_angstrom": 2.067}}, "Zn": {"O": {"number": 4.493, "median_distance_angstrom": 2.015}}}, "notes_on_the_results": {"remarks": ["1 of the 6 melts showed Bragg peaks at first, and ended amorphous only when cooled again, faster.", "HSE06's highest filled and lowest empty levels at Γ, which may be a defect's, lie 2.49, 2.45, 2.48, 2.57 eV apart in the cells. It puts the six levels on each side of the gap 1.16 eV further apart, on average, than r²SCAN does.", "No Tauc gap is given, since the fitted line ends below the cells' lowest transitions.", "The cells' own indices are 2.092, 2.080, 2.089, 2.094, and those cells' mean density is 6.002 g/cm³."]}, "run_times": ["r²SCAN response to a field in our DFT code, 4 runs (101 to 105 atoms): 28 to 34 s each on one H100."]}